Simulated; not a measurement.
{"formula": "CaNi6Ge4", "space_group": "P-6m2", "property": "orbital make-up of the electronic states", "method": {"name": "r²SCAN, with Löwdin's projections of the states", "program": "our DFT code", "known_error": "In our tests on 61 crystals, our DFT code and VASP agreed within 0.05 eV on a centre and 1 point on a share nine times in ten, but another choice of orbitals often changes a share by 10 to 60% of itself, and typically moves a centre by 0.1 eV, or by 0.3 for an early metal's d and 0.7 for a metal's p."}, "notes": ["Our DFT code projects the states on free atoms' orbitals, made orthogonal by Löwdin's method, and our own script averages over energy, so counts and shares are approximate.", "A shell's centre is the mean energy of the middle 80% of its filled states, over all its element's atoms, and its marks are the means around their 10% and 90% points. Its count includes its share of the bonds, so a formally empty shell has one too.", "Energies are from the Fermi level, and states are counted down to −12 eV, or −17 for Ge 4s and Ge 4p. A shell may have gaps between its marks, so its centre is a mean and needn't be a level. Weight in a distant band can pull a mark far out, and the centre too.", "Densities of states are of both spins, and are converged to about 5%, except beside narrow peaks and in dips. Those at the Fermi level are averaged over about 0.1 eV, so beside a steep edge they take in its tail.", "The rest of the states lies in shells that aren't named, such as most elements' outer s, or in no orbital, as between the atoms. Most metals' empty p shells aren't projected on, so their neighbours' counts and shares take in part of that weight.", "The empty d shell of Ca is projected on for the shares, and not for the counts.", "The d shell of Ca is wide enough to take in part of the neighbours' states, so its weight at the Fermi level can be too high."], "values": {"filled_shells": {"Ni 3d": {"electrons_per_atom": 8.9, "centre_eV": -2.22, "lower_mark_eV": -3.9, "upper_mark_eV": -1.1}, "Ge 4s": {"electrons_per_atom": 1.5, "centre_eV": -9.5, "lower_mark_eV": -11.6, "upper_mark_eV": -4.5}, "Ge 4p": {"electrons_per_atom": 3.2, "centre_eV": -4.07, "lower_mark_eV": -7.0, "upper_mark_eV": -1.2}}, "states_at_the_fermi_level_per_eV_per_atom": 0.43, "mean_states_per_eV_per_atom_in_ranges_from_the_fermi_level": {"−1.5 to 0 eV": 0.73, "−0.3 to 0 eV": 0.39, "0 to 0.3 eV": 0.52, "0 to 1.5 eV": 0.39}, "shares_at_the_fermi_level_percent": {"Ni 3d": 58, "Ge 4p": 26, "Ca 3d": 7, "Ge 4s": 2, "the rest": 7}, "states_at_the_fermi_level_per_eV_per_atom_of_its_element": {"Ca 3d": 0.34, "Ni 3d": 0.45, "Ge 4s": 0.027, "Ge 4p": 0.31}}, "structure": {"cell": {"a": 6.773, "c": 3.734}, "sites": [["Ca", "1a", 0, 0, 0], ["Ni", "3j", 0.5371, 0.4629, 0], ["Ni", "3k", 0.207, 0.793, 0.5], ["Ge", "1c", "1/3", "2/3", 0], ["Ge", "3k", 0.8086, 0.1914, 0.5]], "relaxed_in": "r²SCAN", "starting_structure": "a calculated one from the Open Quantum Materials Database"}, "ground_state": {"method": "r²SCAN", "program": "our DFT code", "energy_above_hull_meV_per_atom": 3, "magnetic_order": "none"}, "notes_on_the_results": {"notes": ["Within 1.5 eV of the Fermi level the density of states, per eV and atom and averaged over about 0.1 eV, is highest (2.43) at the lower end of that range. Within 1.5 eV of the Fermi level it is lowest (0.24) at +1.05 eV."]}, "run_times": {"this_property": ["Our DFT code, r²SCAN single point with density of states, 2 runs (11 atoms, 360 k-points, 2,178-point k-mesh for the density of states): 28 to 34 s each on 16 vCPUs (AMD EPYC).", "Of these, the runs added for the analysis of the shells (methods run: r²SCAN) used 9.1 vCPU-minutes.", "Of these, the runs added for the analysis of the Fermi level (methods run: r²SCAN) used 7.5 vCPU-minutes.", "A calculation may also rest on runs that weren't added for it."]}}